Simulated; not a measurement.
{"formula": "Sr2Bi2O2Se3", "space_group": "C2/m", "property": "vacancy", "of": {"defect": "Bi vacancy", "charge": 0}, "method": {"name": "r²SCAN supercell, relaxed in a fixed cell", "program": "dft", "known_error": "In 25 pure metals the vacancy's energy was 0.3 eV from the measured one on average and up to 1.1 eV off, and five vacancies other than O's in compounds with a gap were 0.2 to 1.1 eV too low; no alloy or metallic compound was checked, and of magnetic compounds only two oxides, whose O vacancies were 0.3 and 0.9 eV too high."}, "notes": ["It is in a supercell of 72 atoms that repeats every 12.6 Å.", "In the compound the chemical potential of Bi is at most its element's, and wherever it is lower, the vacancy costs less by as much.", "Only the neutral defect was calculated, though in a crystal with a gap a charged one may cost less.", "The values leave out spin–orbit coupling.", "The remaining notes are on the crystal's structure and ground state.", "Without spin–orbit coupling, the gap in r²SCAN of a compound of Pb, Bi or Po can be far wider than the real one, as it is in PbTe and Bi₂Te₃.", "With spin–orbit coupling a gap in r²SCAN is usually too narrow, so it needn't be nearer the real one than the gap without."], "caution": "Some of these results are doubtful; see the notes after them.", "values": {"formation_energy_with_its_atom_put_in_its_element_eV": 3.85, "the_same_with_no_atom_moved_eV": 4.7, "element_as": "rhombohedral Bi (space group R-3m)", "change_of_net_moment_muB": null}, "structure": {"cell": {"a": 13.566, "b": 4.101, "c": 9.581, "beta": 123.17}, "sites": [["Sr", "4i", 0.1069, 0, 0.3977], ["Bi", "4i", 0.3086, 0, 0.8624], ["O", "4i", 0.3126, 0, 0.6479], ["Se", "2a", 0, 0, 0], ["Se", "4i", 0.3714, 0, 0.2858]], "relaxed_in": "r²SCAN", "starting_structure": "a measured one from the Crystallography Open Database"}, "ground_state": {"method": "r²SCAN", "program": "dft", "energy_above_hull_meV_per_atom": 0, "magnetic_order": "none"}, "notes_on_the_results": {"notes": ["Relaxing moves the nearest atom, O, by 0.33 Å outwards.", "It has a moment of 0.63 μB. This cell's electrons don't divide between the spins in whole numbers, as a lone defect's would, so its moment is unsure. A state with 1.4 μB lies 0.06 eV lower in this cell. It was set aside, since it lies higher once each has its estimated correction for band filling. That estimate is rough for such a vacancy, so its moment is unsure. The crystal's gap in r²SCAN is 1.48 eV, and the vacancy leaves 3.0 holes in the valence band or near it. Electrons or holes crowd the band of so small a cell, and an estimate of that, 0.29 eV, has been taken off the energy. Even so, the vacancy's energy can lie 0.5 eV from a lone one's.", "Many real oxides, nitrides and halides trap a hole on one or two anions beside a cation's vacancy, and a functional without exact exchange tends to spread it. So such a vacancy's empty levels may lie much deeper in the gap, and nothing here shows that it is a shallow acceptor.", "A learned potential (PET-OMat) gave DFT its first guess, and found no other low minimum by pushing the atoms around this vacancy. DFT also started from the undistorted crystal, and that gave the form that counts. Also relaxed: the same site from its first guess, 0.08 eV higher (its largest move is Se's 0.42 Å and its shortest new contact is Se–Se at 3.14 Å).", "The remaining notes are on the crystal's structure and ground state.", "The crystal's relaxation began in space group P2_1/c with 18 atoms in the primitive cell, and ended within 0.03 Å of the higher symmetry of space group C2/m."]}, "run_times": {"this_property": ["The learned potential PET-OMat, relaxations of a supercell with a vacancy (71 atoms, 1 defect position): 55 s on 16 vCPUs (AMD EPYC).", "r²SCAN relaxation in a fixed cell, 5 runs (4 k-points): from 37 s (72 atoms, 5 steps) to 3.2 min (71 atoms, spin-polarised, 15 steps) on 16 vCPUs (AMD EPYC), summing to 7.5 min.", "r²SCAN single point, 8 runs (71 atoms): from 23 s (4 k-points) to 2.2 min (12 k-points, spin-polarised) on 16 vCPUs (AMD EPYC), summing to 8.7 min.", "r²SCAN single point, 2 runs (9 atoms): 12 s (32 k-points) and 20 s (96 k-points) on 4 vCPUs (AMD EPYC).", "Together these used 4.6 vCPU-hours.", "Its runs, timed or not, include those on the perfect crystal, but not any shared ones behind its element's energy."]}}